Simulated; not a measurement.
{"formula": "Nb6VPd", "space_group": "I4/mmm", "property": "Bader charges", "method": {"name": "r²SCAN, with Bader's analysis of the density", "program": "our DFT code", "known_error": "In our tests on over 100 crystals, our DFT code's and VASP's mean charges of an element differed by 0.01 e in the median, and by about 0.3 e at most, in perchlorates, where our DFT code's match a calculation with all the electrons."}, "notes": ["Sites are numbered by element in the order of the structure's list, and are given only where an element's atoms differ by 0.05 e or more.", "A Bader charge is not an oxidation state: in a salt it's usually smaller, and in an alloy it also counts how the atoms share the space.", "Our own script averages the atoms' charges, and gives any maximum of the density on a bond between two like atoms of a non-metal or metalloid to those atoms.", "Electrons between the atoms, as in an electride, count as an atom's unless the density has a maximum there.", "The remaining notes are on the crystal's structure and ground state.", "r²SCAN can give a metal moments that are too large, or that the real one lacks, and can choose the wrong order."], "values": {"mean_charges_e": {"Nb": 0.19, "V": 0.24, "Pd": -1.39}, "charges_of_unlike_sites_e": {"Nb1": -0.01, "Nb2": 0.29}, "mean_basin_volumes_Å3": {"Nb": 17.2, "V": 13.9, "Pd": 20.4}}, "structure": {"cell": {"a": 4.624, "c": 12.833}, "sites": [["Nb", "4e", 0, 0, 0.2447], ["Nb", "8g", 0, 0.5, 0.124], ["V", "2a", 0, 0, 0], ["Pd", "2b", 0, 0, 0.5]], "relaxed_in": "r²SCAN", "starting_structure": "a calculated one from the Alexandria database"}, "ground_state": {"method": "r²SCAN", "program": "our DFT code", "energy_above_hull_meV_per_atom": 76, "magnetic_order": "antiferromagnetic"}, "run_times": {"this_property": ["Our DFT code, r²SCAN single point with Bader charges (16 atoms, 400 k-points, spin-polarised): 52 s on 16 vCPUs (AMD EPYC)."]}}